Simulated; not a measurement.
{"series": "Selective deposition: each precursor on β-Si₃N₄(0001) with 6.0 Cl and 6.0 NH per nm²", "what_changes": "the precursor", "about": "These values are gathered from the members' own records, and the series may have further members that aren't given here. A pair of members is compared in the methods that have both. The methods disagree on it if two put it in opposite orders, each by more than any stated margin, and it's otherwise too close to tell if one is within that margin. Signs are counted likewise. A percentage is null where the mean size is within the margin. Agreement between methods doesn't show that they're right.", "quantities": [{"quantity": "the whole molecule's adsorption energy, in eV", "methods_and_checks": ["Plane-wave PAW DFT on slabs in the DFT code. Learned potentials proposed the structures, r²SCAN+rVV10 converged them, and any other method is a single point on those. Energies have no zero-point terms. The fastest of the searched reactions is taken for each member, by transition-state theory at 250 °C and 10 Pa, so its sort can change along the series. No rate can exceed the gas's collisions with a site. A star marks what is bound to the surface, and an amorphous face is one small patch, whose sites may not be typical. A product can fall back until its by-product leaves, or until a further step uses it up, which is assumed to take a second. An H atom that splits off an arriving molecule on a metal is assumed not to return. This method's transition states missed our check against measurements: r²SCAN+rVV10 put 18 of 19, mostly of small molecules on silicon and metals, lower against the gas than experiments do, and was off by 0.38 eV on average (76% of their mean size, or 3.7 decades in a rate at 250 °C), and rev-vdW-DF2 by 0.30 eV (59%). A second check judged r²SCAN+rVV10's mean errors by pass marks that we fixed beforehand. Its measurements are mostly of small molecules, and its desorptions mostly of weakly bound ones, near 200 K. The 55 free-energy barriers to desorption from metals were 22% off, mostly too high, which passes, but is no better than guessing one value for all (rev-vdW-DF2 was 30% off, mostly too low, and misses). Without Au and Ag r²SCAN+rVV10's error is 32%, which would miss. The 31 on bare oxides and graphite were 18% off, which passes (rev-vdW-DF2 was 29% off, and misses). The 20 prefactors of desorption were 1.5 decades off, mostly too high, which only just passes, but is no better than guessing one value for all. The 16 free-energy barriers to a first reaction on metals were 26% off, mostly too low, which misses (rev-vdW-DF2 was 26% off, mostly too low, and misses). The 14 free-energy barriers to a layer's decomposition on metals were 51% off, mostly too high, which misses, and is no better than guessing one value for all (rev-vdW-DF2 was 50% off, and misses). The worst was four times too high, in a perfect layer that left its fragments no free site, and 3 more layers gave no value. The 10 chances that a precursor reacts at a collision were 4.2 decades off, too high in 8, which misses, and is no better than guessing one value for all (rev-vdW-DF2 was 4.0 decades off, too high in 8, and misses). About half of those references are our estimates from the dose that saturates a face, whereas the calculation is for its best site. The 12 chances that H₂ or CH₄ reacts at a collision with a metal were 1.6 decades off, too high in 12, which passes (rev-vdW-DF2 was 1.0 decades off, too high in 10, and passes). The 43 full layers' densities were 27% off, which misses. On metals the outcome was right for 42 of 43 molecules that react on heating, and 18 of 27 that leave whole, which misses. Another 5 of its slowest cases hadn't ended. No rate was checked for a precursor of Mo, Ru or Hf, on a native oxide, or for any precursor on a layer. These are calculated steps on ideal slabs, and no forecast of whether or where a film grows, even where the methods agree. A rule that we built on such steps called 22 of 50 published cases of selective deposition rightly (44%), where always saying “no selectivity” gets 25."], "members": [{"member": "Hf(NEtMe)₄ [tetrakis(ethylmethylamido)hafnium]", "r²SCAN+rVV10": -0.67, "rev-vdW-DF2": -0.59, "optB88-vdW": -0.9, "HSE06-D3(BJ)": -0.78, "ωB97M-V": -0.78}, {"member": "Hf(NMe₂)₄ [tetrakis(dimethylamido)hafnium]", "r²SCAN+rVV10": -0.61, "rev-vdW-DF2": -0.52, "optB88-vdW": -0.79, "HSE06-D3(BJ)": -0.69, "ωB97M-V": -0.69}, {"member": "HfCl₄ [hafnium tetrachloride]", "r²SCAN+rVV10": -0.33, "rev-vdW-DF2": -0.29, "optB88-vdW": -0.44, "HSE06-D3(BJ)": -0.46, "ωB97M-V": -0.38}, {"member": "HfCp(NMe₂)₃ [(cyclopentadienyl)tris(dimethylamido)hafnium]", "r²SCAN+rVV10": -0.63, "rev-vdW-DF2": -0.54, "optB88-vdW": -0.8, "HSE06-D3(BJ)": -0.7, "ωB97M-V": -0.73}, {"member": "Mo(CO)₆ [hexacarbonylmolybdenum]", "r²SCAN+rVV10": -0.39, "rev-vdW-DF2": -0.32, "optB88-vdW": -0.48, "HSE06-D3(BJ)": -0.46, "ωB97M-V": -0.43}, {"member": "MoCl₅ [molybdenum pentachloride]", "note": "D3's coefficients for Mo switch near these structures, by a step of about 0.11 eV for each such atom, so HSE06-D3(BJ)'s values are less sure.", "r²SCAN+rVV10": -0.38, "rev-vdW-DF2": -0.34, "optB88-vdW": -0.5, "HSE06-D3(BJ)": -0.52}, {"member": "MoF₆ [molybdenum hexafluoride]", "r²SCAN+rVV10": -0.25, "rev-vdW-DF2": -0.19, "optB88-vdW": -0.3, "HSE06-D3(BJ)": -0.28}, {"member": "Ru(EtCp)₂ [bis(ethylcyclopentadienyl)ruthenium]", "r²SCAN+rVV10": -0.57, "rev-vdW-DF2": -0.53, "optB88-vdW": -0.78, "HSE06-D3(BJ)": -0.68, "ωB97M-V": -0.67}, {"member": "Ru(dmbd)(CO)₃ [tricarbonyl(2,3-dimethylbutadiene)ruthenium]", "r²SCAN+rVV10": -0.48, "rev-vdW-DF2": -0.41, "optB88-vdW": -0.61, "HSE06-D3(BJ)": -0.53, "ωB97M-V": -0.53}, {"member": "Ru(tmm)(CO)₃ [tricarbonyl(trimethylenemethane)ruthenium]", "r²SCAN+rVV10": -0.37, "rev-vdW-DF2": -0.32, "optB88-vdW": -0.48, "HSE06-D3(BJ)": -0.43, "ωB97M-V": -0.41}, {"member": "RuO₄ [ruthenium tetroxide]", "r²SCAN+rVV10": -0.28, "rev-vdW-DF2": -0.22, "optB88-vdW": -0.32, "HSE06-D3(BJ)": -0.33}]}, {"quantity": "the energy of the fastest reaction's top, from the reactants, in eV", "methods_and_checks": ["Plane-wave PAW DFT on slabs in the DFT code. Learned potentials proposed the structures, r²SCAN+rVV10 converged them, and any other method is a single point on those. Energies have no zero-point terms. The fastest of the searched reactions is taken for each member, by transition-state theory at 250 °C and 10 Pa, so its sort can change along the series. No rate can exceed the gas's collisions with a site. A star marks what is bound to the surface, and an amorphous face is one small patch, whose sites may not be typical. A product can fall back until its by-product leaves, or until a further step uses it up, which is assumed to take a second. An H atom that splits off an arriving molecule on a metal is assumed not to return. This method's transition states missed our check against measurements: r²SCAN+rVV10 put 18 of 19, mostly of small molecules on silicon and metals, lower against the gas than experiments do, and was off by 0.38 eV on average (76% of their mean size, or 3.7 decades in a rate at 250 °C), and rev-vdW-DF2 by 0.30 eV (59%). A second check judged r²SCAN+rVV10's mean errors by pass marks that we fixed beforehand. Its measurements are mostly of small molecules, and its desorptions mostly of weakly bound ones, near 200 K. The 55 free-energy barriers to desorption from metals were 22% off, mostly too high, which passes, but is no better than guessing one value for all (rev-vdW-DF2 was 30% off, mostly too low, and misses). Without Au and Ag r²SCAN+rVV10's error is 32%, which would miss. The 31 on bare oxides and graphite were 18% off, which passes (rev-vdW-DF2 was 29% off, and misses). The 20 prefactors of desorption were 1.5 decades off, mostly too high, which only just passes, but is no better than guessing one value for all. The 16 free-energy barriers to a first reaction on metals were 26% off, mostly too low, which misses (rev-vdW-DF2 was 26% off, mostly too low, and misses). The 14 free-energy barriers to a layer's decomposition on metals were 51% off, mostly too high, which misses, and is no better than guessing one value for all (rev-vdW-DF2 was 50% off, and misses). The worst was four times too high, in a perfect layer that left its fragments no free site, and 3 more layers gave no value. The 10 chances that a precursor reacts at a collision were 4.2 decades off, too high in 8, which misses, and is no better than guessing one value for all (rev-vdW-DF2 was 4.0 decades off, too high in 8, and misses). About half of those references are our estimates from the dose that saturates a face, whereas the calculation is for its best site. The 12 chances that H₂ or CH₄ reacts at a collision with a metal were 1.6 decades off, too high in 12, which passes (rev-vdW-DF2 was 1.0 decades off, too high in 10, and passes). The 43 full layers' densities were 27% off, which misses. On metals the outcome was right for 42 of 43 molecules that react on heating, and 18 of 27 that leave whole, which misses. Another 5 of its slowest cases hadn't ended. No rate was checked for a precursor of Mo, Ru or Hf, on a native oxide, or for any precursor on a layer. These are calculated steps on ideal slabs, and no forecast of whether or where a film grows, even where the methods agree. A rule that we built on such steps called 22 of 50 published cases of selective deposition rightly (44%), where always saying “no selectivity” gets 25."], "members": [{"member": "Hf(NEtMe)₄ [tetrakis(ethylmethylamido)hafnium]", "note": "Cl* + Hf(NEtMe)₄ → NEtMe* + HfCl(NEtMe)₃.", "r²SCAN+rVV10": 1.75, "rev-vdW-DF2": 1.84, "optB88-vdW": 1.5, "HSE06-D3(BJ)": 1.73, "ωB97M-V": 1.58}, {"member": "Hf(NMe₂)₄ [tetrakis(dimethylamido)hafnium]", "note": "Cl* + Hf(NMe₂)₄ → NMe₂* + HfCl(NMe₂)₃.", "r²SCAN+rVV10": 1.39, "rev-vdW-DF2": 1.51, "optB88-vdW": 1.24, "HSE06-D3(BJ)": 1.41, "ωB97M-V": 1.25}, {"member": "HfCl₄ [hafnium tetrachloride]", "note": "HfCl₄ → HfCl₄, which only trades Cl with the face, and is left with no bond to it. Its product is a neutral HfCl₄ with no bond to the face, which could desorb. That wasn't calculated, so its rate isn't that of anything's staying, and leaves out any escape before that product falls back.", "r²SCAN+rVV10": 1.33, "rev-vdW-DF2": 1.3, "optB88-vdW": 1.14, "HSE06-D3(BJ)": 1.25, "ωB97M-V": 1.31}, {"member": "HfCp(NMe₂)₃ [(cyclopentadienyl)tris(dimethylamido)hafnium]", "note": "Cl* + HfCp(NMe₂)₃ → NMe₂* + Hf(C₅H₅)Cl(NMe₂)₂.", "rev-vdW-DF2": 2.15, "optB88-vdW": 1.89, "HSE06-D3(BJ)": 2.03, "ωB97M-V": 1.87}, {"member": "Mo(CO)₆ [hexacarbonylmolybdenum]", "note": "Mo(CO)₆ → Mo(CO)₅* + CO.", "r²SCAN+rVV10": 1.18, "rev-vdW-DF2": 1.25, "optB88-vdW": 1.02, "HSE06-D3(BJ)": 1.06, "ωB97M-V": 1.02}, {"member": "MoCl₅ [molybdenum pentachloride]", "note": "MoCl₅ → MoCl₅, which only trades Cl with the face, and is left with no bond to it. Its product is a neutral MoCl₅ with no bond to the face, which could desorb. That wasn't calculated, so its rate isn't that of anything's staying, and leaves out any escape before that product falls back. D3's coefficients for Mo switch near these structures, by a step of about 0.11 eV for each such atom, so HSE06-D3(BJ)'s values are less sure.", "r²SCAN+rVV10": 1.44, "rev-vdW-DF2": 1.38, "optB88-vdW": 1.21, "HSE06-D3(BJ)": 1.32}, {"member": "MoF₆ [molybdenum hexafluoride]", "note": "MoF₆ → MoF₅(Cl)* + F*, with what it took from the face in brackets. Its product is a neutral MoClF₅ with no bond to the face, which could desorb. That wasn't calculated, so its rate isn't that of anything's staying, and leaves out any escape before that product falls back.", "r²SCAN+rVV10": 1.43, "rev-vdW-DF2": 1.55, "optB88-vdW": 1.42, "HSE06-D3(BJ)": 1.59}, {"member": "Ru(dmbd)(CO)₃ [tricarbonyl(2,3-dimethylbutadiene)ruthenium]", "note": "Ru(dmbd)(CO)₃ → Ru(dmbd)(CO)₂* + CO.", "r²SCAN+rVV10": 1.2, "rev-vdW-DF2": 1.25, "optB88-vdW": 0.95, "HSE06-D3(BJ)": 1.13, "ωB97M-V": 1.0}, {"member": "Ru(tmm)(CO)₃ [tricarbonyl(trimethylenemethane)ruthenium]", "note": "Ru(tmm)(CO)₃ → Ru(tmm)(CO)₂* + CO.", "r²SCAN+rVV10": 1.49, "rev-vdW-DF2": 1.52, "optB88-vdW": 1.26, "HSE06-D3(BJ)": 1.4, "ωB97M-V": 1.25}, {"member": "RuO₄ [ruthenium tetroxide]", "note": "Cl* + RuO₄ → RuO₄Cl*, bound by one of its O in the place of that Cl.", "r²SCAN+rVV10": 1.49, "rev-vdW-DF2": 1.5, "optB88-vdW": 1.39, "HSE06-D3(BJ)": 1.64}]}, {"quantity": "the fastest reaction's barrier from the bound molecule, in eV"}, {"quantity": "the fastest reaction's effective free-energy barrier G at 250 °C and 10 Pa, in eV, such that its rate for a site is (kT/h) exp(−G/kT)"}]}